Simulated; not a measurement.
{"formula": "CaCrO4", "space_group": "I4_1/amd", "property": "orbital make-up of the electronic states", "method": {"name": "r²SCAN, with Löwdin's projections of the states", "program": "our DFT code", "known_error": "In our tests on 61 crystals, our DFT code and VASP agreed within 0.05 eV on a centre and 1 point on a share nine times in ten, but another choice of orbitals often changes a share by 10 to 60% of itself, and typically moves a centre by 0.1 eV, or by 0.3 for an early metal's d and 0.7 for a metal's p."}, "notes": ["Our DFT code projects the states on free atoms' orbitals, made orthogonal by Löwdin's method, and our own script averages over energy, so counts and shares are approximate.", "A shell's centre is the mean energy of the middle 80% of its filled states, over all its element's atoms, and its marks are the means around their 10% and 90% points. Its count includes its share of the bonds, so a formally empty shell has one too.", "What a shell has below the lowest energy that is counted, as in the 2s bands of N, O and F, is left out, so its count can be short.", "Energies are from the valence-band top, and states are counted down to −12 eV. A shell may have gaps between its marks, so its centre is a mean and needn't be a level. Weight in a distant band can pull a mark far out, and the centre too.", "The shares of the highest filled and the lowest empty state are means over any states that are degenerate with them. Those within 0.3 eV can differ, since a flatter band nearby can outweigh that state.", "The rest of the states lies in shells that aren't named, such as most elements' outer s, or in no orbital, as between the atoms. Most metals' empty p shells aren't projected on, so their neighbours' counts and shares take in part of that weight.", "The empty d shell of Ca is projected on for the shares, and not for the counts.", "The d shell of Ca is wide enough to take in part of the neighbours' states, so its weight in the filled states can be too high.", "The remaining notes are on the crystal's structure and ground state.", "In a chromate or an alkali metal's vanadate, the gap in r²SCAN can be too wide, as four were by 15 to 23% in our tests."], "structure": {"origin_choice": 2, "cell": {"a": 7.23, "c": 6.254}, "sites": [["Ca", "4a", 0, 0.75, 0.125], ["Cr", "4b", 0, 0.25, 0.375], ["O", "16h", 0, 0.0702, 0.2154]], "relaxed_in": "r²SCAN", "starting_structure": "a measured one from the Crystallography Open Database"}, "values": {"filled_shells": {"Cr 3d": {"electrons_per_atom": 3.9, "centre_eV": -3.64, "lower_mark_eV": -4.2, "upper_mark_eV": -2.9}, "O 2p": {"electrons_per_atom": 4.8, "centre_eV": -2.01, "lower_mark_eV": -3.9, "upper_mark_eV": -0.4}}, "shares_within_0.3_eV_of_the_valence_band_top_percent": {"O 2p": 98, "Ca 3d": 1, "the rest": 1}, "shares_within_0.3_eV_of_the_conduction_band_bottom_percent": {"Cr 3d": 53, "O 2p": 31, "Ca 3d": 11, "the rest": 5}, "shares_of_the_highest_filled_state_percent": {"O 2p": 100}, "shares_of_the_lowest_empty_state_percent": {"Cr 3d": 54, "O 2p": 26, "Ca 3d": 15, "the rest": 5}}, "ground_state": {"method": "r²SCAN", "program": "our DFT code", "energy_above_hull_meV_per_atom": 0, "magnetic_order": "none"}, "run_times": {"this_property": ["Our DFT code, r²SCAN single point with density of states, 2 runs (12 atoms, 6×6×6 k-mesh, 12×12×12 k-mesh for the density of states): 6 to 7 s each on 16 vCPUs (AMD EPYC).", "Of these, the runs added for the analysis of the shells used 96 vCPU-seconds.", "Of these, the runs added for the analysis of the band edges used 1.9 vCPU-minutes."]}}